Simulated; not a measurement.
{"formula": "C4H10N2O10Zn", "space_group": "C2/c", "property": "phonon spectrum", "method": {"name": "harmonic phonons by finite displacements in r²SCAN+rVV10", "program": "The DFT code for the forces and phonopy 4.13 for the interpolation, with our own scripts for the force constants and sums", "known_error": "In our tests of r²SCAN on insulators without moments, the highest optical frequency at Γ, without any longitudinal shift, was typically 1.3% from the measured one (91 crystals) and the entropy at 298 K 1.2% (62), with nine in ten within about 6 and 4%, but one soft polar mode was 30% too low."}, "notes": ["The force constants are from frozen waves at 6 distinct wavevectors, on a superlattice that is at least 14 Å across.", "The LO–TO splitting is from Born charges and ε∞ found by perturbation theory with r²SCAN.", "The optical frequencies at Γ are without the shift of the longitudinal modes.", "The sums over the modes are given whether or not the crystal survives to each temperature, and leave out anharmonicity and thermal expansion.", "An instability between the calculated wavevectors could be missed, as could a weak one to a uniform strain.", "The Debye temperature is that of a Debye spectrum with the same mean frequency, and can lie far from the usual one, which rests on the sound waves.", "The dispersion's lines are in the reciprocal axes of the conventional cell, and run from Γ up to the wave that doubles the primitive cell. A point with * is interpolated, which is least sure for the lowest branches, and can make a real mode imaginary. At ζ = 0 the longitudinal modes have their shift for that direction. Only the lowest and the highest modes are listed, and … stands for the rest.", "Wavevectors q are in the reciprocal axes of the conventional cell.", "The remaining notes are on the crystal's structure and ground state.", "The gap in r²SCAN+rVV10 is typically 20 to 30% too narrow, by our tests."], "structure": {"cell": {"a": 13.507, "b": 7.086, "c": 9.852, "beta": 91.21}, "sites": [["N", "8f", 0.1539, 0.0829, 0.2736], ["H", "8f", 0.0295, 0.3759, 0.1209], ["H", "8f", 0.0617, 0.172, 0.4865], ["H", "8f", 0.1621, 0.2599, 0.9862], ["H", "8f", 0.174, 0.3561, 0.7622], ["H", "8f", 0.1711, 0.5117, 0.9788], ["Zn", "4e", 0, 0.8125, 0.25], ["C", "8f", 0.0238, 0.4031, 0.0116], ["C", "8f", 0.1259, 0.3893, 0.9512], ["O", "8f", 0.0392, 0.2658, 0.5526], ["O", "8f", 0.0807, 0.0311, 0.3474], ["O", "8f", 0.1107, 0.3827, 0.8062], ["O", "8f", 0.1574, 0.0241, 0.1563], ["O", "8f", 0.2176, 0.1885, 0.3252]], "relaxed_in": "r²SCAN+rVV10", "starting_structure": "a measured one from the Crystallography Open Database"}, "values": {"has_imaginary_modes": false, "highest_frequency_cm-1": 3395, "optical_frequencies_at_gamma_cm-1": [48, 48, 64, 66, 67, 79, 85, 92, 94, 97, 100, 105, 117, 118, 120, 122, 122, 129, 130, 138, 141, 144, 148, 152, 153, 157, 170, 175, 182, 185, 196, 204, 206, 218, 223, 229, 236, 250, 254, 259, 273, 283, 289, 305, 308, 326, 326, 367, 371, 411, 412, 422, 434, 435, 441, 520, 521, 625, 628, 686, 686, 690, 691, 723, 723, 733, 736, 737, 743, 771, 776, 788, 790, 802, 803, 812, 813, 826, 829, 849, 850, 871, 875, 912, 915, 950, 953, 967, 970, 1024, 1026, 1050, 1055, 1057, 1057, 1063, 1075, 1076, 1080, 1104, 1104, 1148, 1148, 1220, 1233, 1244, 1252, 1254, 1267, 1279, 1279, 1280, 1282, 1308, 1319, 1329, 1336, 1338, 1340, 1346, 1350, 1386, 1386, 1405, 1407, 1410, 1413, 1440, 1446, 1453, 1453, 1475, 1480, 1502, 1504, 1506, 1508, 1512, 1534, 3034, 3036, 3046, 3046, 3050, 3051, 3055, 3055, 3109, 3109, 3111, 3111, 3321, 3322, 3331, 3336, 3353, 3361, 3364, 3371], "highest_longitudinal_frequency_at_gamma_cm-1": 3395, "frequencies_at_zone_boundary_cm-1": {"q = (0, 0, 1/2)": [31, 31, 38, 38, 63, 63, 64, 64, 80, 80, 89, 89, 100, 100, 106, 106, 117, 117, 127, 127, 132, 132, 136, 136, 147, 147, 152, 152, 166, 166, 177, 177, 190, 190, 206, 206, 223, 223, 241, 241, 254, 254, 257, 257, 288, 288, 308, 308, 326, 326, 370, 370, 412, 412, 427, 427, 440, 440, 521, 521, 627, 627, 686, 686, 691, 691, 723, 723, 733, 733, 741, 741, 774, 774, 789, 789, 803, 803, 812, 812, 828, 828, 851, 851, 873, 873, 914, 914, 952, 952, 970, 970, 1025, 1025, 1053, 1053, 1057, 1057, 1075, 1075, 1078, 1078, 1104, 1104, 1148, 1148, 1227, 1227, 1249, 1249, 1262, 1262, 1279, 1279, 1282, 1282, 1323, 1323, 1327, 1327, 1341, 1341, 1349, 1349, 1386, 1386, 1407, 1407, 1411, 1411, 1444, 1444, 1453, 1453, 1478, 1478, 1505, 1505, 1509, 1509, 1531, 1531, 3035, 3035, 3046, 3046, 3050, 3050, 3055, 3055, 3109, 3109, 3111, 3111, 3324, 3324, 3338, 3338, 3360, 3360, 3373, 3373], "q = (1/2, 1/2, 1/2)": [35, 45, 55, 57, 60, 63, 64, 66, 75, 87, 87, 93, 98, 103, 105, 110, 116, 119, 119, 128, 130, 137, 139, 139, 141, 147, 151, 155, 156, 157, 167, 180, 189, 190, 206, 207, 222, 222, 245, 248, 255, 262, 266, 269, 281, 284, 299, 303, 325, 332, 368, 370, 412, 417, 426, 426, 442, 443, 522, 524, 633, 635, 663, 665, 710, 710, 718, 721, 735, 736, 738, 738, 775, 775, 788, 788, 807, 808, 808, 809, 840, 843, 843, 846, 869, 872, 913, 914, 951, 952, 969, 974, 1026, 1027, 1053, 1054, 1055, 1055, 1071, 1072, 1077, 1082, 1103, 1104, 1144, 1147, 1226, 1227, 1245, 1248, 1262, 1264, 1274, 1276, 1283, 1283, 1311, 1319, 1337, 1338, 1341, 1341, 1347, 1350, 1387, 1387, 1405, 1405, 1412, 1413, 1442, 1443, 1450, 1453, 1495, 1497, 1499, 1502, 1508, 1508, 1509, 1512, 3035, 3035, 3046, 3046, 3050, 3050, 3055, 3055, 3109, 3109, 3111, 3112, 3321, 3322, 3331, 3334, 3351, 3357, 3382, 3387], "q = (1, 0, 0)": [37, 39, 52, 57, 59, 61, 70, 72, 83, 88, 92, 94, 101, 102, 108, 112, 113, 116, 122, 122, 128, 133, 137, 139, 146, 147, 151, 156, 156, 158, 183, 184, 194, 199, 206, 206, 208, 215, 236, 240, 246, 255, 265, 271, 279, 307, 308, 312, 323, 330, 368, 370, 416, 417, 427, 430, 436, 443, 520, 523, 629, 633, 687, 687, 689, 690, 719, 724, 734, 734, 736, 742, 775, 776, 789, 789, 802, 804, 813, 813, 824, 829, 849, 852, 869, 870, 911, 915, 948, 953, 971, 976, 1024, 1025, 1051, 1055, 1056, 1058, 1068, 1074, 1079, 1080, 1102, 1104, 1144, 1145, 1222, 1231, 1246, 1249, 1258, 1265, 1274, 1276, 1280, 1282, 1327, 1332, 1332, 1333, 1337, 1346, 1348, 1360, 1385, 1385, 1404, 1408, 1412, 1413, 1440, 1442, 1451, 1453, 1477, 1483, 1505, 1506, 1507, 1511, 1515, 1523, 3034, 3036, 3046, 3047, 3050, 3050, 3054, 3055, 3109, 3109, 3112, 3112, 3322, 3323, 3324, 3356, 3361, 3361, 3374, 3378], "q = (1/2, 1/2, 0)": [41, 45, 49, 55, 63, 66, 66, 75, 79, 82, 88, 89, 98, 102, 105, 109, 113, 116, 117, 121, 128, 137, 137, 139, 143, 146, 151, 153, 158, 160, 164, 186, 190, 197, 207, 210, 219, 225, 242, 247, 255, 258, 259, 269, 283, 296, 298, 304, 325, 329, 368, 370, 412, 418, 422, 432, 438, 447, 522, 524, 632, 635, 663, 665, 707, 713, 716, 723, 735, 736, 737, 738, 773, 777, 788, 789, 807, 808, 809, 810, 841, 842, 843, 848, 869, 872, 912, 916, 949, 954, 968, 974, 1025, 1027, 1052, 1054, 1054, 1056, 1066, 1074, 1078, 1085, 1102, 1104, 1144, 1148, 1224, 1229, 1244, 1252, 1256, 1268, 1276, 1276, 1279, 1281, 1310, 1329, 1332, 1339, 1340, 1342, 1348, 1349, 1386, 1388, 1401, 1409, 1412, 1413, 1440, 1445, 1451, 1453, 1492, 1492, 1505, 1505, 1506, 1508, 1509, 1511, 3034, 3036, 3046, 3046, 3050, 3051, 3054, 3055, 3109, 3109, 3111, 3112, 3323, 3326, 3328, 3333, 3351, 3359, 3370, 3395], "q = (1, 0, 1/2)": [49, 49, 56, 56, 63, 63, 69, 69, 78, 78, 94, 94, 105, 105, 110, 110, 112, 112, 122, 122, 129, 129, 141, 141, 146, 146, 152, 152, 157, 157, 182, 182, 197, 197, 205, 205, 207, 207, 247, 247, 256, 256, 258, 258, 293, 293, 311, 311, 327, 327, 368, 368, 416, 416, 428, 428, 440, 440, 521, 521, 631, 631, 686, 686, 690, 690, 721, 721, 734, 734, 740, 740, 775, 775, 789, 789, 803, 803, 813, 813, 826, 826, 850, 850, 870, 870, 913, 913, 950, 950, 974, 974, 1025, 1025, 1054, 1054, 1059, 1059, 1071, 1071, 1079, 1079, 1104, 1104, 1145, 1145, 1227, 1227, 1249, 1249, 1259, 1259, 1273, 1273, 1282, 1282, 1330, 1330, 1333, 1333, 1344, 1344, 1352, 1352, 1385, 1385, 1406, 1406, 1412, 1412, 1440, 1440, 1452, 1452, 1480, 1480, 1504, 1504, 1511, 1511, 1518, 1518, 3035, 3035, 3046, 3046, 3050, 3050, 3055, 3055, 3109, 3109, 3112, 3112, 3323, 3323, 3332, 3332, 3358, 3358, 3384, 3384]}, "dispersion_cm-1": {"(ζ, 0, 0)": {"ζ = 0": [0, 0, 0, 48, 49, 64, 66, 67, 80, 85, 92, 94, 97, 100, 105, 117, 118, "…", 3353, 3358, 3364, 3371, 3373], "ζ = 1/2*": [22, 26, 50, 56, 60, 63, 63, 69, 79, 80, 90, 97, 100, 103, 106, "…", 3357, 3358, 3362, 3374, 3376], "ζ = 1": [37, 39, 52, 57, 59, 61, 70, 72, 83, 88, 92, 93, 101, 102, 108, "…", 3356, 3361, 3361, 3374, 3378]}, "(0, ζ, 0)": {"ζ = 0": [0, 0, 0, 48, 48, 64, 66, 68, 79, 85, 92, 94, 97, 100, 105, 117, 118, "…", 3336, 3353, 3361, 3364, 3391], "ζ = 1/2*": [41, 54, 55, 56, 62, 64, 67, 72, 75, 81, 88, 94, 96, 101, 102, "…", 3338, 3350, 3358, 3370, 3395], "ζ = 1": [37, 39, 52, 57, 59, 61, 70, 72, 83, 88, 92, 93, 101, 102, 108, "…", 3356, 3361, 3361, 3374, 3378]}, "(0, 0, ζ)": {"ζ = 0": [0, 0, 0, 48, 48, 64, 66, 67, 79, 85, 92, 94, 100, 103, 105, 117, 118, "…", 3341, 3353, 3364, 3371, 3374], "ζ = 1/4*": [17, 19, 36, 45, 46, 63, 64, 67, 76, 83, 95, 97, 98, 103, 103, "…", 3340, 3356, 3363, 3372, 3374], "ζ = 1/2": [31, 31, 38, 38, 63, 63, 64, 64, 80, 80, 89, 89, 100, 100, 106, 106, 117, 117, 127, 127, 132, 132, 136, 136, 147, 147, 152, 152, 166, 166, "…", 3111, 3111, 3324, 3324, 3338, 3338, 3360, 3360, 3373, 3373]}}, "density_of_states": {"bin_width_cm-1": 200, "percent_of_modes": [21, 11, 5, 10, 10, 9, 12, 10, 0, 0, 0, 0, 0, 0, 0, 7, 5]}, "mean_frequency_cm-1": 1026, "mean_frequency_by_element_cm-1": {"N": 930, "H": 1732, "Zn": 167, "C": 876, "O": 485}, "debye_temperature_of_the_mean_frequency_K": 1968, "widest_gap_cm-1": 1499, "branch_groups": [{"branches": 48, "range_cm-1": [0, 314], "kinetic_energy_percent": {"O": 66, "Zn": 12, "C": 12}}, {"branches": 2, "range_cm-1": [323, 332], "kinetic_energy_percent": {"O": 68, "Zn": 12}}, {"branches": 2, "range_cm-1": [367, 371], "kinetic_energy_percent": {"O": 39, "C": 31, "H": 30}}, {"branches": 6, "range_cm-1": [411, 447], "kinetic_energy_percent": {"O": 66, "H": 17, "C": 15}}, {"branches": 2, "range_cm-1": [520, 524], "kinetic_energy_percent": {"O": 60, "C": 26, "H": 14}}, {"branches": 2, "range_cm-1": [625, 635], "kinetic_energy_percent": {"C": 39, "O": 32, "H": 29}}, {"branches": 6, "range_cm-1": [663, 725], "kinetic_energy_percent": {"O": 43, "H": 35, "C": 19}}, {"branches": 4, "range_cm-1": [733, 743], "kinetic_energy_percent": {"O": 81}}, {"branches": 2, "range_cm-1": [771, 778], "kinetic_energy_percent": {"O": 59, "H": 25, "N": 14}}, {"branches": 2, "range_cm-1": [788, 790], "kinetic_energy_percent": {"H": 38, "O": 35, "N": 26}}, {"branches": 4, "range_cm-1": [801, 814], "kinetic_energy_percent": {"N": 42, "H": 31, "O": 25}}, {"branches": 4, "range_cm-1": [824, 853], "kinetic_energy_percent": {"H": 64, "N": 17, "O": 13}}, {"branches": 2, "range_cm-1": [869, 875], "kinetic_energy_percent": {"C": 41, "H": 38, "O": 21}}, {"branches": 2, "range_cm-1": [911, 917], "kinetic_energy_percent": {"C": 50, "H": 31, "O": 19}}, {"branches": 2, "range_cm-1": [948, 954], "kinetic_energy_percent": {"C": 39, "H": 36, "O": 25}}, {"branches": 2, "range_cm-1": [967, 976], "kinetic_energy_percent": {"C": 36, "H": 33, "O": 31}}, {"branches": 2, "range_cm-1": [1024, 1027], "kinetic_energy_percent": {"C": 59, "O": 23, "H": 18}}, {"branches": 8, "range_cm-1": [1050, 1085], "kinetic_energy_percent": {"O": 56, "C": 26, "H": 15}}, {"branches": 2, "range_cm-1": [1102, 1105], "kinetic_energy_percent": {"C": 54, "H": 31, "O": 15}}, {"branches": 2, "range_cm-1": [1144, 1148], "kinetic_energy_percent": {"C": 48, "H": 48}}, {"branches": 2, "range_cm-1": [1220, 1233], "kinetic_energy_percent": {"H": 85, "C": 11}}, {"branches": 8, "range_cm-1": [1243, 1284], "kinetic_energy_percent": {"H": 86}}, {"branches": 8, "range_cm-1": [1304, 1367], "kinetic_energy_percent": {"H": 46, "N": 29, "O": 16}}, {"branches": 2, "range_cm-1": [1385, 1388], "kinetic_energy_percent": {"H": 65, "C": 30}}, {"branches": 4, "range_cm-1": [1401, 1413], "kinetic_energy_percent": {"H": 71, "C": 18}}, {"branches": 4, "range_cm-1": [1439, 1453], "kinetic_energy_percent": {"H": 65, "C": 25}}, {"branches": 8, "range_cm-1": [1475, 1535], "kinetic_energy_percent": {"H": 50, "N": 32, "O": 15}}, {"branches": 2, "range_cm-1": [3034, 3036], "kinetic_energy_percent": {"H": 93}}, {"branches": 6, "range_cm-1": [3046, 3055], "kinetic_energy_percent": {"H": 94}}, {"branches": 4, "range_cm-1": [3109, 3112], "kinetic_energy_percent": {"H": 90}}, {"branches": 8, "range_cm-1": [3317, 3395], "kinetic_energy_percent": {"H": 94}}], "zero_point_energy_meV_per_atom": 190.7, "vibrational_free_energy_meV_per_atom": {"50 K": 191, "100 K": 189, "200 K": 182, "298 K": 172, "600 K": 118, "1000 K": 7}, "vibrational_entropy_J_per_K_mol_atoms": {"50 K": 1.4, "100 K": 4.1, "200 K": 8.6, "298 K": 12.4, "600 K": 21.8, "1000 K": 31.1}, "isochoric_heat_capacity_J_per_K_mol_atoms": {"50 K": 2.5, "100 K": 5.1, "200 K": 8.1, "298 K": 10.6, "600 K": 16.4, "1000 K": 20.1}, "isochoric_specific_heat_at_298_K_J_per_g_K": 0.922, "mean_on_site_force_constant_N_per_m": {"N": 936, "H": 240, "Zn": 147, "C": 812, "O": 434}, "rms_displacement_along_one_axis_at_298_K_Å": {"N": 0.151, "H": 0.194, "Zn": 0.135, "C": 0.143, "O": 0.175}, "rms_displacement_along_one_axis_at_0_K_Å": {"N": 0.062, "H": 0.13, "Zn": 0.049, "C": 0.063, "O": 0.075}, "rms_displacement_by_axis_at_298_K_Å": {"N": {"a": 0.14, "b": 0.149, "c": 0.163}, "H": {"a": 0.189, "b": 0.206, "c": 0.187}, "Zn": {"a": 0.138, "b": 0.135, "c": 0.131}, "C": {"a": 0.137, "b": 0.153, "c": 0.137}, "O": {"a": 0.163, "b": 0.191, "c": 0.17}}}, "ground_state": {"method": "r²SCAN+rVV10", "program": "dft", "energy_above_hull_meV_per_atom": 477, "magnetic_order": "none"}, "notes_on_the_results": {"notes": ["The zone's boundary is listed only where a wave doubles the cell. The softest mode there has 53% of its kinetic energy on O, 21% on Zn and 13% on C."]}, "run_times": {"this_property": ["r²SCAN+rVV10 single point, 370 runs: from 9 s (54 atoms, 32 k-points) to 57 s (108 atoms, 16 k-points) on 16 vCPUs, summing to 2.2 h.", "r²SCAN DFPT permittivity and Born charges with their ground state (54 atoms, 24 k-points, further k-points of its own for the field's response): 16 s on 16 vCPUs (Intel Xeon).", "phonopy, phonon spectrum and thermal properties from given force constants (54 atoms): 95 s on 4 vCPUs (Intel Xeon).", "phonopy, phonon density of states from given force constants (54 atoms): 28 s on 4 vCPUs (Intel Xeon).", "phonopy, phonon dispersion from given force constants (54 atoms): 4 s on 4 vCPUs (Intel Xeon).", "Together these used 36 vCPU-hours."]}}